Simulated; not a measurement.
{"formula": "Ti3Ru2Ag", "space_group": "P4/mmm", "property": "orbital make-up of the electronic states", "method": {"name": "r²SCAN, with Löwdin's projections of the states", "program": "our DFT code", "known_error": "In our tests on 61 crystals, our DFT code and VASP agreed within 0.05 eV on a centre and 1 point on a share nine times in ten, but another choice of orbitals often changes a share by 10 to 60% of itself, and typically moves a centre by 0.1 eV, or by 0.3 for an early metal's d and 0.7 for a metal's p."}, "notes": ["Our DFT code projects the states on free atoms' orbitals, made orthogonal by Löwdin's method, and our own script averages over energy, so counts and shares are approximate.", "A shell's centre is the mean energy of the middle 80% of its filled states, over all its element's atoms, and its marks are the means around their 10% and 90% points. Its count includes its share of the bonds, so a formally empty shell has one too.", "Energies are from the Fermi level, and states are counted down to −12 eV, or −17 for Ti 3d. A shell may have gaps between its marks, so its centre is a mean and needn't be a level. Weight in a distant band can pull a mark far out, and the centre too.", "Densities of states are of both spins, and are converged to about 5%, except beside narrow peaks and in dips. Those at the Fermi level are averaged over about 0.1 eV, so beside a steep edge they take in its tail.", "The rest of the states lies in shells that aren't named, such as most elements' outer s, or in no orbital, as between the atoms. Most metals' empty p shells aren't projected on, so their neighbours' counts and shares take in part of that weight."], "values": {"filled_shells": {"Ti 3d": {"electrons_per_atom": 2.8, "centre_eV": -2.34, "lower_mark_eV": -4.7, "upper_mark_eV": -0.3}, "Ru 4d": {"electrons_per_atom": 7.4, "centre_eV": -3.1, "lower_mark_eV": -4.6, "upper_mark_eV": -1.7}, "Ag 4d": {"electrons_per_atom": 9.7, "centre_eV": -5.39, "lower_mark_eV": -6.0, "upper_mark_eV": -4.2}}, "states_at_the_fermi_level_per_eV_per_atom": 0.7, "mean_states_per_eV_per_atom_in_ranges_from_the_fermi_level": {"−1.5 to 0 eV": 0.55, "−0.3 to 0 eV": 0.7, "0 to 0.3 eV": 0.84, "0 to 1.5 eV": 1.36}, "shares_at_the_fermi_level_percent": {"Ti 3d": 68, "Ru 4d": 11, "Ag 4d": 3, "the rest": 18}, "states_at_the_fermi_level_per_eV_per_atom_of_its_element": {"Ti 3d": 0.94, "Ru 4d": 0.23, "Ag 4d": 0.11}}, "structure": {"cell": {"a": 3.055, "c": 9.892}, "sites": [["Ti", "1a", 0, 0, 0], ["Ti", "2g", 0, 0, 0.3089], ["Ru", "2h", 0.5, 0.5, 0.1579], ["Ag", "1d", 0.5, 0.5, 0.5]], "relaxed_in": "r²SCAN", "starting_structure": "a calculated one from the Alexandria database"}, "ground_state": {"method": "r²SCAN", "program": "our DFT code", "energy_above_hull_meV_per_atom": 93, "magnetic_order": "none"}, "notes_on_the_results": {"notes": ["Within 1.5 eV of the Fermi level the density of states, per eV and atom and averaged over about 0.1 eV, is highest (2.61) at +1.00 eV. Within 1.5 eV of the Fermi level it is lowest (0.41) at −1.15 eV."]}, "run_times": {"this_property": ["Our DFT code, r²SCAN single point with density of states (6 atoms, 576 k-points, 3,087-point k-mesh for the density of states): 46 s on 4 vCPUs (Intel Xeon)."]}}